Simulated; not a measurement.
{"material": "amorphous Ta₅₉Ti₃₁Hf₁₀ oxide", "family": "optical oxide films and glasses", "design": {"base": "Ta", "second": "Ti", "second_percent": 31, "third": "Hf", "third_percent": 10, "fourth": null, "fourth_percent": 0}, "nominal_atomic_percent": {"Hf": 3.03, "O": 69.65, "Ta": 17.91, "Ti": 9.41}, "method": "One cell of this glass, which learned potentials quenched from the melt and DFT then relaxed. One cell's values scatter about the glass's. Springs kept the hot anions from pairing. So fast a quench leaves more disorder than a real glass has, and the composition may really crystallise or unmix. VASP then calculated the cells in r²SCAN+rVV10 at one k-point, without spin. A cell counts as relaxed if no force is over 0.15 eV/Å. A learned potential proposes how the ions follow a strain or a field, and directions in which it slides are pinned. That can leave one cell's modulus a fifth too high. The moduli are Voigt's averages, an upper bound. Neighbours are counted within 1.32 times the cation's usual distance to its three nearest anions, and their means are over the cations. The mean bond length averages each kind of bond's median. The formation energy is from the elements' crystals and molecules, whose runs had their own cutoff and k-meshes, with no correction. The electrons' responses are plain r²SCAN's. The spectrum is of independent electrons on a finer mesh, with the empty bands raised by HSE06's shift. Tauc's line is fitted where α is 30,000 to 200,000 per cm, and no gap is given where it ends well below the cells' lowest transitions. The index is at 633 nm, from ε∞ in a finite field, with that spectrum's dispersion.", "check_against_measurements": {"summary": "Against measurements on dense films and bulk glasses of oxides and oxynitrides, this method's mean error, and its root-mean-square error in a change, were: density 1% low and 5% (45 cases); Young's modulus 18% low and 21% (29 cases); index 1% high and 3% (34 cases); dielectric constant κ 3% low and 37% (76 cases); Tauc gap 13% low and 23% (31 cases, and 1 with no value). Over amorphous materials of all sorts, they were 1% high and 2% for 50 bond lengths, and 1% high and 13% for 53 coordination numbers. No formation energy or thermal conductivity was compared.", "properties": {"density": {"bar": "met", "least_change_taken_as_resolved": "12%"}, "Young's modulus": {"bar": "missed, with an error in a change of 21% (23% among films), against a bar of 11% and 64% for predicting no change", "least_change_taken_as_resolved": "26%"}, "refractive index": {"bar": "missed, with an error in a change of 4.1% among films, against a bar of 3.5% and 19% for predicting no change", "least_change_taken_as_resolved": "7%"}, "dielectric constant κ": {"bar": "missed, with an error in a change of 37% (45% among films), against a bar of 15% and 90% for predicting no change", "least_change_taken_as_resolved": "57%"}, "Tauc gap": {"bar": "missed, with an error in a change of 23%, against a bar of 9% and 39% for predicting no change", "least_change_taken_as_resolved": "26%"}, "mean bond length": {"bar": "missed, with an error in a change of 2.7% among films, against a bar of 2% and 22% for predicting no change", "least_change_taken_as_resolved": "4%"}, "mean coordination number": {"bar": "missed, with an error in a change of 13% (15% among films), against a bar of 10% and 69% for predicting no change", "least_change_taken_as_resolved": "17%"}}}, "atoms_in_the_cell": {"Hf": 3, "O": 69, "Ta": 18, "Ti": 9}, "density_g_per_cm3": 6.749, "youngs_modulus_gpa": 103.747, "mean_coordination": 5.7, "mean_bond_length_angstrom": 1.977, "formation_energy_ev_per_atom": -3.168, "static_dielectric_constant": 22.188, "refractive_index": 2.173, "tauc_gap_ev": 4.338, "bulk_modulus_gpa": 86.441, "shear_modulus_gpa": 39.904, "electronic_dielectric_constant": 4.509, "hse06_gap_between_levels_at_gamma_ev": 4.273, "failures": [], "structure_from_the_learned_potential": {"cubic_cell_side_angstrom": 10.949, "positions_angstrom": {"Hf": [[10.53, 7.153, 2.28], [10.474, 7.049, 7.92], [0.471, 3.742, 1.674]], "O": [[9.03, 1.19, 1.707], [6.474, 3.485, 5.203], [3.805, 10.908, 6.396], [7.769, 8.486, 9.726], [7.072, 5.015, 2.571], [8.118, 2.754, 8.636], [4.526, 9.848, 4.03], [0.257, 1.523, 6.743], [5.158, 8.554, 1.563], [9.877, 5.247, 1.359], [7.239, 8.655, 4.78], [10.146, 1.006, 9.287], [0.618, 5.405, 3.085], [3.519, 0.931, 2.539], [4.823, 8.817, 9.561], [10.231, 0.331, 4.211], [7.154, 5.968, 5.408], [1.131, 7.01, 9.372], [7.238, 9.742, 2.365], [7.58, 0.785, 3.938], [7.474, 0.175, 9.173], [1.26, 7.053, 6.745], [1.691, 10.131, 5.422], [5.041, 2.684, 7.698], [1.808, 10.174, 2.953], [5.492, 6.14, 0.189], [9.164, 2.415, 5.769], [10.317, 3.007, 3.227], [6.1, 9.486, 7.39], [3.877, 4.066, 10.105], [2.38, 3.529, 2.32], [1.736, 1.609, 4.348], [4.581, 5.209, 6.576], [8.531, 7.781, 7.331], [9.626, 5.704, 9.163], [0.847, 1.534, 1.344], [3.905, 8.153, 6.699], [10.457, 3.403, 8.254], [10.398, 8.794, 9.116], [2.783, 3.044, 6.279], [0.123, 8.034, 0.55], [0.808, 7.661, 3.918], [1.913, 4.88, 8.03], [9.118, 10.574, 7.23], [2.579, 5.742, 5.205], [7.178, 1.235, 6.842], [5.449, 6.973, 3.633], [2.893, 6.635, 0.445], [9.095, 6.777, 3.643], [10.008, 8.737, 5.557], [10.015, 9.25, 2.791], [7.564, 4.51, 10.779], [0.815, 10.589, 10.857], [9.241, 10.226, 0.334], [4.454, 4.297, 4.057], [2.807, 9.26, 0.415], [3.313, 1.199, 0.07], [5.109, 3.382, 1.656], [3.716, 6.491, 8.851], [10.002, 2.969, 0.059], [4.349, 1.832, 4.663], [4.756, 0.501, 8.832], [10.043, 6.131, 6.062], [2.186, 2.178, 8.701], [5.831, 2.532, 10.111], [2.395, 9.477, 8.677], [1.201, 4.404, 10.837], [8.552, 7.406, 1.125], [0.514, 3.939, 5.567]], "Ta": [[3.186, 6.475, 7.001], [2.271, 10.942, 1.283], [4.152, 9.734, 7.831], [5.6, 4.231, 0.124], [3.133, 0.179, 4.541], [4.407, 7.811, 0.085], [9.394, 1.433, 7.612], [2.289, 5.587, 9.944], [1.239, 3.201, 7.361], [8.473, 7.283, 5.335], [10.257, 0.975, 0.241], [7.773, 9.428, 8.12], [0.235, 9.503, 4.4], [0.78, 5.872, 4.955], [4.598, 3.383, 5.993], [5.915, 8.812, 3.378], [10.918, 2.097, 4.682], [3.857, 2.065, 9.517]], "Ti": [[9.282, 3.976, 9.585], [6.053, 5.316, 4.07], [8.146, 5.635, 1.258], [9.313, 8.567, 10.76], [8.69, 10.738, 2.786], [6.563, 1.569, 8.596], [7.473, 1.975, 5.221], [1.25, 8.905, 10.002], [3.844, 2.838, 2.941]]}}, "structure_relaxed_by_dft": {"cubic_cell_side_angstrom": 10.944, "positions_angstrom": {"Hf": [[10.542, 7.158, 2.273], [10.474, 7.054, 7.913], [0.462, 3.757, 1.677]], "O": [[9.031, 1.164, 1.736], [6.47, 3.465, 5.211], [3.814, 10.935, 6.395], [7.747, 8.477, 9.705], [7.087, 4.97, 2.575], [8.123, 2.76, 8.656], [4.529, 9.856, 4.024], [0.258, 1.534, 6.745], [5.13, 8.571, 1.553], [9.887, 5.262, 1.326], [7.244, 8.642, 4.774], [10.148, 1.003, 9.291], [0.623, 5.406, 3.063], [3.504, 0.943, 2.539], [4.806, 8.82, 9.541], [10.236, 0.326, 4.214], [7.153, 5.948, 5.404], [1.139, 7.03, 9.349], [7.262, 9.696, 2.331], [7.564, 0.721, 3.981], [7.505, 0.19, 9.157], [1.262, 7.066, 6.722], [1.697, 10.126, 5.441], [5.038, 2.67, 7.703], [1.806, 10.165, 2.96], [5.474, 6.149, 0.206], [9.159, 2.399, 5.763], [10.308, 3.007, 3.209], [6.105, 9.503, 7.375], [3.871, 4.071, 10.103], [2.372, 3.526, 2.319], [1.728, 1.608, 4.359], [4.596, 5.213, 6.587], [8.527, 7.775, 7.314], [9.619, 5.727, 9.167], [0.855, 1.535, 1.342], [3.912, 8.153, 6.716], [10.447, 3.407, 8.271], [10.373, 8.799, 9.096], [2.785, 3.043, 6.29], [0.099, 8.017, 0.52], [0.827, 7.652, 3.914], [1.891, 4.896, 8.022], [9.14, 10.563, 7.207], [2.584, 5.724, 5.212], [7.211, 1.245, 6.866], [5.481, 6.971, 3.606], [2.87, 6.618, 0.456], [9.106, 6.758, 3.631], [10.005, 8.71, 5.538], [10.032, 9.244, 2.77], [7.572, 4.518, 10.778], [0.797, 10.573, 10.872], [9.218, 10.222, 0.292], [4.465, 4.297, 4.06], [2.779, 9.243, 0.391], [3.307, 1.18, 0.067], [5.105, 3.376, 1.651], [3.717, 6.493, 8.863], [9.974, 2.962, 0.077], [4.345, 1.845, 4.655], [4.77, 0.501, 8.845], [10.044, 6.112, 6.069], [2.182, 2.183, 8.707], [5.834, 2.538, 10.116], [2.391, 9.505, 8.669], [1.18, 4.39, 10.818], [8.542, 7.406, 1.144], [0.519, 3.932, 5.562]], "Ta": [[3.181, 6.472, 7.008], [2.261, 0.001, 1.286], [4.155, 9.744, 7.832], [5.606, 4.246, 0.125], [3.136, 0.189, 4.549], [4.372, 7.819, 0.077], [9.374, 1.433, 7.63], [2.279, 5.578, 9.935], [1.225, 3.184, 7.363], [8.477, 7.273, 5.329], [10.247, 0.97, 0.253], [7.783, 9.433, 8.099], [0.256, 9.5, 4.402], [0.781, 5.876, 4.954], [4.594, 3.392, 5.993], [5.917, 8.816, 3.359], [10.903, 2.104, 4.681], [3.858, 2.073, 9.521]], "Ti": [[9.276, 3.99, 9.604], [6.062, 5.309, 4.062], [8.148, 5.639, 1.271], [9.282, 8.557, 10.746], [8.69, 10.701, 2.808], [6.543, 1.577, 8.609], [7.468, 1.955, 5.225], [1.231, 8.912, 9.977], [3.84, 2.841, 2.932]]}}, "run_times": ["melt and quench on the learned potential PET-MAD-S 1.6 (with VASP's single points, to correct its pressure), 6 runs (99 to 102 atoms): 4,042 to 11,151 s each on 4 vCPUs (AMD EPYC, Intel Xeon).", "r²SCAN+rVV10 relaxation in VASP, 6 runs (99 to 102 atoms): 1,015 to 2,663 s each on 16 vCPUs (AMD EPYC, Intel Xeon).", "r²SCAN response to a field in VASP, 4 runs (99 to 102 atoms): 1,515 to 3,978 s each on 16 vCPUs (AMD EPYC, Intel Xeon).", "r²SCAN response to a field in VASP (again, by damped steps, as the Born charges had missed their sum rule), 2 runs (99 to 102 atoms): 2,876 to 5,661 s each on 16 vCPUs (AMD EPYC, Intel Xeon).", "r²SCAN+rVV10 force constants in VASP, 4 runs (99 to 102 atoms): 623 to 1,446 s each on 16 vCPUs (AMD EPYC, Intel Xeon).", "r²SCAN+rVV10 elastic constants in VASP, 6 runs (99 to 102 atoms): 1,005 to 1,626 s each on 16 vCPUs (AMD EPYC, Intel Xeon).", "HSE06 levels in VASP, 4 runs (99 to 102 atoms): 286 to 393 s each on 16 vCPUs (AMD EPYC, Intel Xeon).", "r²SCAN optical spectrum in VASP, 4 runs (99 to 102 atoms): 737 to 927 s each on 16 vCPUs (AMD EPYC, Intel Xeon)."]}